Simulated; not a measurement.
{"formula": "LiGaCl4", "space_group": "P2_1/c", "property": "surface energy and band edges", "of": {"face": "(1 0 0)", "termination": "Cl, with GaCl at 1.85 Å beneath it as cut"}, "method": {"name": "r²SCAN on a slab, with HSE06 for the band edges that are marked so", "program": "dft", "known_error": "In our tests on ten faces, ionisation energies were on average 0.4 eV off in HSE06 and 0.8 in r²SCAN, and up to 1.1 and 1.7 too low (MgO), and seven faces' affinities 0.3 and 0.4 eV off on average, and up to 0.9 and 1.2; the surface energy is untested."}, "notes": ["The band edges are the crystal's own, and leave out the face's states in the gap.", "The cut isn't flat, but goes round some atoms.", "The cut breaks 4.7 Li–Cl (2.52 Å) bonds per nm², for the two new faces together.", "The slab is bare and stoichiometric. A learned potential (PET-OMat) chose its cut and starting positions, from which r²SCAN relaxed it, with its middle held. A reconstruction may have been missed.", "The remaining notes are on the crystal's structure and ground state.", "The gap of a halide in r²SCAN is typically 25 to 35% too narrow, by our tests."], "caution": "Some of these results are doubtful; see the notes after them.", "values": {"surface_energy_J_per_m2": 0.1, "ionisation_energy_eV": 8.82, "electron_affinity_eV": 3.63, "ionisation_energy_hse06_eV": 9.44, "electron_affinity_hse06_eV": 3.39, "gap_at_face_eV": 4.95, "filled_surface_states_above_valence_top_eV": 0.25, "tensile_surface_stress_averaged_over_directions_N_per_m": 0.1, "outer_atoms_move_out_from_slab_middle_A": {"Cl": -0.03}}, "structure": {"cell": {"a": 7.026, "b": 6.546, "c": 12.919, "beta": 92.95}, "sites": [["Li", "4e", 0.1488, 0.019, 0.3683], ["Ga", "4e", 0.2987, 0.1734, 0.6021], ["Cl", "4e", 0.0699, 0.1894, 0.1903], ["Cl", "4e", 0.1871, 0.6358, 0.0674], ["Cl", "4e", 0.3096, 0.1819, 0.9509], ["Cl", "4e", 0.432, 0.6767, 0.8086]], "relaxed_in": "r²SCAN", "starting_structure": "a calculated one from the Materials Project", "slab": {"atoms": 72, "thickness_A": 21.0, "surface_cell": {"a": 6.55, "b": 12.92, "gamma": 90.0}}}, "ground_state": {"method": "r²SCAN", "program": "dft", "energy_above_hull_meV_per_atom": 0, "magnetic_order": "none"}, "notes_on_the_results": {"notes": ["The face is weakly bound and r²SCAN lacks long-range dispersion forces, so its surface energy may be too low.", "Another cut of this face gives 0.079 J/m²."]}, "run_times": {"this_property": ["The learned potential PET-OMat, first guess at the structure, which DFT may not use (24 atoms): 16 s on 4 vCPUs (AMD EPYC).", "The learned potential PET-OMat, screening and relaxations of candidate slabs, 4 runs: from 80 s (at most 128 atoms, 1 face) to 12 min (at most 128 atoms, 13 faces) on 16 vCPUs (AMD EPYC), summing to 23 min.", "r²SCAN relaxation in a fixed cell, 10 runs (cell with vacuum): from 15 s (24 atoms, 9 k-points, 5 steps) to 69 s (72 atoms, 6 k-points, 8 steps) on 16 vCPUs (AMD EPYC), summing to 6.3 min.", "r²SCAN single point, 9 runs (cell with vacuum): from 15 s (48 atoms, 6 k-points) to 36 s (72 atoms, 8 k-points) on 16 vCPUs (AMD EPYC), summing to 3.5 min.", "r²SCAN single point, 9 runs: from 18 s (24 atoms, 4 k-points, cell with vacuum) to 42 s (24 atoms, 12 k-points, cell with vacuum) on 4 vCPUs (AMD EPYC), summing to 4.2 min.", "r²SCAN single point with band energies, 5 runs (cell with vacuum): from 42 s (48 atoms, 12 k-points, bands at 16 k-points) to 90 s (72 atoms, 6 k-points, bands at 17 k-points) on 16 vCPUs (AMD EPYC), summing to 5.3 min.", "r²SCAN single point with band energies, 2 runs (24 atoms, bands at 1 k-point): 16 s (8 k-points) and 19 s (18 k-points) on 4 vCPUs (AMD EPYC).", "HSE06 single point, 6 runs: from 17 s (24 atoms, 8 k-points) to 48 s (48 atoms, 2 k-points, cell with vacuum) on 16 vCPUs (AMD EPYC), summing to 3.4 min.", "Together these used 11 vCPU-hours.", "These runs were for 5 cuts of its faces together."]}}